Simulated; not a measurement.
{"formula": "Ba4Hf3O10", "space_group": "I4/mmm", "property": "thermal expansion", "method": {"name": "the quasi-harmonic approximation to first order (Grüneisen's relation), by finite displacements in r²SCAN", "program": "The DFT code for the forces and stresses, with our own scripts for the phonons and their sums", "known_error": "In our test of r²SCAN on 31 insulators without moments, mostly simple and all bonded in three dimensions, the mean coefficient near 300 K was typically 9% from the measured one, and nine in ten were within 20%, while the seven whose axes were compared, all uniaxial, were typically 1 × 10⁻⁶/K off along an axis and 4 at worst, which a crystal that expands more may exceed."}, "notes": ["The phonons are frozen waves at 3 special wavevectors, in supercells of up to 34 atoms, with the crystal pulled and pushed by up to 0.8%.", "The modes and the stiffness are kept as at 0 K, so above 300 K a real crystal's coefficient usually rises further than these do.", "The full quasi-harmonic approximation, which lets the crystal soften as it swells and here, as a simplification, takes each frequency as a straight line in the strain, tends to overshoot in insulators.", "The listed modes are at the volume of 0 K, and their Grüneisen parameters are for pressure from all sides. A single mode's is less sure than a group's, above all at a low frequency.", "Left out are defects, melting and other changes of phase, and any anharmonicity beyond the modes' shift with strain.", "A mean coefficient is over the directions, and at one temperature unless a range is named. The bulk moduli are Reuss's bound. Those at 0 and 300 K are the static lattice's at those temperatures' volumes, so they have only the softening that comes from swelling. The modes are grouped by frequency, and their Grüneisen parameters are weighted by heat capacity. Those, the thermal pressures and any compliances are at the volume of 0 K with zero-point motion, and the mean coefficient is the thermal pressure over three times the modulus there.", "Wavevectors q are in the reciprocal axes of the conventional cell.", "The values leave out spin–orbit coupling.", "The remaining notes are on the crystal's structure and ground state.", "The gap in r²SCAN is typically 20 to 30% too narrow, by our tests."], "structure": {"cell": {"a": 4.175, "c": 30.163}, "sites": [["Ba", "4e", 0, 0, 0.2963], ["Ba", "4e", 0, 0, 0.4312], ["Hf", "2a", 0, 0, 0], ["Hf", "4e", 0, 0, 0.1394], ["O", "4c", 0, 0.5, 0], ["O", "4e", 0, 0, 0.0693], ["O", "4e", 0, 0, 0.2082], ["O", "8g", 0, 0.5, 0.1386]], "relaxed_in": "r²SCAN", "starting_structure": "a calculated one from the Alexandria database"}, "values": {"mean_linear_expansion_at_300_K_1e-6_per_K": 7.3, "expansion_by_axis_at_300_K_1e-6_per_K": {"a": 6.2, "b": 6.2, "c": 9.5}, "thermal_pressure_by_axis_at_300_K_MPa_per_K": {"a": 3.0, "b": 3.0, "c": 3.3}, "compliances_at_0_K_per_TPa": {"S11 + S12": 3.17, "S13": -0.96, "S33": 4.64}, "mean_linear_expansion_by_temperature_1e-6_per_K": {"100 K": 4.7, "200 K": 6.4, "300 K": 7.3, "400 K": 7.8, "500 K": 8.1, "700 K": 8.3, "1000 K": 8.5, "1300 K": 8.5}, "mean_linear_expansion_from_300_to_1000_K_1e-6_per_K": 8.2, "fully_quasi_harmonic_expansion_at_300_K_1e-6_per_K": 7.7, "mean_gruneisen_parameter_at_300_K": 1.36, "mean_frequency_by_third_of_the_modes_cm-1": {"lowest": 92, "middle": 214, "highest": 490}, "gruneisen_parameter_by_third_of_the_modes": {"lowest": 1.9, "middle": 1.0, "highest": 1.1}, "part_of_mean_expansion_by_third_of_the_modes_1e-6_per_K": {"lowest": 3.9, "middle": 1.9, "highest": 1.5}, "thermal_pressure_at_300_K_MPa_per_K": 3.1, "zero_point_swelling_percent_of_volume": 0.47, "volume_at_300_K_Å3_per_atom": 15.61, "density_at_300_K_g_per_cm3": 7.79, "static_bulk_modulus_GPa": 143, "bulk_modulus_at_0_K_GPa": 140, "bulk_modulus_at_300_K_GPa": 137, "heat_capacity_at_constant_pressure_at_300_K_J_per_K_mol_atoms": 21.3, "specific_heat_at_300_K_J_per_g_K": 0.291, "calculated_wavevectors": [{"at": "q = (0, 0, 1)", "percent_of_zone": 25.0, "modes_as_cm-1_and_gruneisen_parameter": [[26, -0.6], [26, -0.6], [37, 1.0], [37, 1.0], [53, 3.8], [69, 1.7], [71, 1.9], [71, 1.9], [82, 2.7], [82, 2.7], [105, 3.0], [105, 3.0], [107, 2.7], [107, 2.7], [109, 2.7], [109, 2.7], [127, 1.9], [136, 1.6], [137, 2.8], [156, 2.1], [163, 1.9], [184, 0.89], [184, 0.89], [188, 1.14], [188, 1.14], [211, 0.79], [211, 0.79], [220, 0.9], [220, 0.9], [224, 0.81], [224, 0.81], [234, -0.31], [240, 0.27], [240, 0.27], [254, 0.03], [260, 0.02], [268, 0.3], [268, 0.3], [393, 0.36], [406, 0.31], [411, 0.23], [508, 2.29], [508, 2.29], [515, 2.15], [515, 2.15], [518, 2.12], [518, 2.12], [547, 1.07], [608, 1.44], [678, 1.48], [705, 1.45]]}, {"at": "q = (1/2, 0, 1/2)", "percent_of_zone": 50.0, "modes_as_cm-1_and_gruneisen_parameter": [[80, 2.3], [80, 2.7], [80, 2.7], [82, 2.3], [84, 2.5], [85, 2.6], [89, 2.5], [89, 2.5], [91, 1.9], [99, 2.6], [99, 0.9], [99, 2.8], [106, 0.8], [111, 0.8], [116, -0.2], [136, 1.6], [137, 1.3], [154, 1.0], [158, 2.0], [178, 1.72], [183, 2.03], [183, 1.84], [193, 1.68], [203, 1.24], [209, 1.09], [211, 0.66], [243, 0.38], [250, 0.79], [250, 0.22], [281, 0.48], [284, 0.3], [285, -0.06], [290, 0.52], [293, 0.47], [306, 0.18], [306, -0.2], [312, 0.01], [375, 0.41], [375, 0.4], [417, 0.38], [422, 0.49], [465, 1.79], [476, 1.72], [491, 2.6], [500, 2.39], [504, 2.34], [530, 2.1], [560, 2.18], [734, 1.52], [744, 1.46], [764, 1.41]]}, {"at": "q = (1/2, 1/2, 0)", "percent_of_zone": 25.0, "modes_as_cm-1_and_gruneisen_parameter": [[68, 0.8], [76, 3.0], [78, 3.4], [83, -3.5], [84, 4.1], [91, 2.4], [91, 1.2], [92, 2.6], [93, 3.0], [99, 2.2], [100, 2.4], [105, 1.8], [109, 1.9], [112, 0.7], [114, 2.4], [115, 0.4], [117, 0.6], [118, 0.5], [131, 1.3], [152, 0.7], [154, 1.1], [165, 1.0], [174, 1.32], [181, 1.59], [185, 1.65], [201, 0.92], [229, 0.99], [231, 0.92], [250, 0.56], [256, 0.47], [288, 0.02], [294, -0.03], [323, 0.19], [326, 0.12], [358, 0.32], [359, 0.29], [377, 0.35], [377, 0.34], [387, 0.48], [398, 0.75], [415, 0.62], [443, 2.01], [455, 1.85], [512, 2.22], [546, 2.22], [571, 2.34], [577, 2.25], [578, 2.26], [782, 1.41], [788, 1.38], [801, 1.36]]}]}, "ground_state": {"method": "r²SCAN", "program": "dft", "energy_above_hull_meV_per_atom": 0, "magnetic_order": "none"}, "notes_on_the_results": {"notes": ["As a check, a set that samples the zone more coarsely (one special wavevector, in a supercell of 34 atoms) gives a mean coefficient of 7.4 × 10⁻⁶/K and a mean Grüneisen parameter of 1.38, both at 300 K. Along an axis the two sets' coefficients differ by up to 0.4 × 10⁻⁶/K. Both sets were chosen by the learned potentials PET-OMAD and PET-MAD, which give 8.2 and 8.2 × 10⁻⁶/K for the mean coefficient at 300 K, on structures that the potentials relaxed and DFT didn't.", "In the coarser set of wavevectors, the Grüneisen parameters of the groups of modes differ by up to 0.04, and their mean frequencies by up to 6%.", "Modes with a negative Grüneisen parameter cancel 2% of what the rest adds to the mean coefficient. In the coarser set that share is 1%.", "In DFT the crystal has no imaginary mode at the wavevectors that were calculated for these numbers, near the volume that zero-point motion gives it. It is stable throughout the zone in the learned potentials PET-OMAD, PET-MAD and PET-OMat, on structures that the potentials relaxed and DFT didn't.", "A separate calculation of its harmonic spectrum, by frozen waves, found no imaginary mode at its own wavevectors."]}, "run_times": {"this_property": ["The learned potential PET-OMAD, relaxation, and quasi-harmonic phonons in supercells (17-atom unit cell): 2.7 min on 4 vCPUs (AMD EPYC).", "The learned potential PET-MAD, relaxation, and quasi-harmonic phonons in supercells (17-atom unit cell): 4.9 min on 4 vCPUs (AMD EPYC).", "The learned potential PET-OMat, relaxation, and quasi-harmonic phonons in supercells (17-atom unit cell): 2.8 min on 4 vCPUs (AMD EPYC).", "r²SCAN single point, 22 runs (17 atoms, 81 k-points): 12 to 15 s each on 4 vCPUs (AMD EPYC), summing to 4.7 min.", "r²SCAN single point, 140 runs (34 atoms): from 11 s (24 k-points) to 25 s (30 k-points) on 16 vCPUs (AMD EPYC), summing to 42 min.", "Together these used 12 vCPU-hours."]}}